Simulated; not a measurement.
{"material": "Au(111) on GeO₂(100) (rutile structure)", "family": "metal films on oxides and halides", "design": {"metal": "Au(111)", "substrate": "r-GeO2(100)"}, "interface": "Au(111) on GeO₂(100) (rutile structure)", "metal_structure": "fcc", "model": "A clean film on a clean face, at 0 K. It is strained to a common cell with at least six of its atoms to a layer, and never to a smaller one or a multiple of that, even where the two lattices match, so it usually meets the face at many different sites. The work of adhesion is the work to part them, or twice the metal's surface energy if that is less. The contact angle follows from it by the Young–Dupré equation.", "method": "r²SCAN+rVV10 with PAW at 450 eV, in the DFT code. The learned potential PET-MAD searched for the face's reconstruction and the film's placing, and DFT relaxed the lowest that it found, with the ceramic's lower half held and the film's outer layers rigid. There is no dipole correction. Each material's crystal and surface energy, and an insulator's band edges, were calculated once beforehand, and aren't among this design's timed runs.", "check_against_measurements": {"summary": "The work of adhesion was compared with published wetting, mostly read at second hand (Harding 1970, Ogino 1973, Li 1992, Gladkikh 2015, and others). Nearly all is of liquid drops, whose works were divided by 0.78, the median ratio of the liquids' measured tensions to the calculated surface energies. On 46 pairs, changes were 0.73 J/m² off, against 0.84 for predicting none, but changes of substrate alone were no better than predicting none, and Fe, Co and Ni on silica came out about 1 J/m² too low. So the least change is supported only for a change of metal. A single contact angle, fitted to all pairs, does better, at 0.60. Pairs that reacted in the laboratory were left out, though some are allowed here, such as Ti on MgO. The angle was not scored, and the height and the barrier are unchecked. Three pairs that were found later, on Y₂O₃ and BaTiO₃, were missed by 0.4 to 0.6 J/m², and leave those figures nearly as they are. Only 16 of the listed crystals were compared, so the rest are unchecked, as are films of Sb, Bi and compounds.", "properties": {"work of adhesion": {"bar": "missed, with an error in a change of 0.73 J/m² where at most 0.45 was allowed, and 73% of signs right where 80% were needed", "least_change_taken_as_resolved": "0.8 J/m²"}}, "failed": {"a work of adhesion's change between two substrates": "an error in a change of 0.68 J/m², against a bar of 0.45 and 0.60 for predicting no change"}}, "warnings": ["A barrier below about 1 eV may be no barrier at all, since r²SCAN's Fermi level stops near its own conduction edge, which lies up to 0.8 eV below HSE06's."], "caution": "Some of these results are doubtful; see the notes after them.", "work_of_adhesion_J_per_m2": 0.49, "work_to_part_J_per_m2": 0.49, "work_to_part_before_sides_relax_J_per_m2": 0.5, "work_to_part_by_PET_MAD_J_per_m2": 0.13, "given_back_as_sides_relax_J_per_m2": {"film": 0.0, "ceramic": 0.01}, "contact_angle_degrees": 127, "metal_surface_energy_J_per_m2": 1.22, "ceramic_surface_energy_mean_of_both_faces_J_per_m2": 1.46, "first_layer_above_highest_ceramic_atom_angstrom": 2.64, "first_layer_to_nearest_ceramic_atom": {"Au–O": {"least_angstrom": 2.66, "mean_angstrom": 3.03, "film_atoms": 12, "film_atoms_near_the_least": 6, "near_means_within_angstrom": 0.35}, "Au–Ge": {"least_angstrom": 3.65, "mean_angstrom": 3.91, "film_atoms": 12, "film_atoms_near_the_least": 7, "near_means_within_angstrom": 0.35}}, "in_the_top_angstrom_of_a_cell_of_the_bare_face": "1 O and 1 Ge", "area_angstrom2": 88.3, "film_principal_strains": [0.0479, -0.0354], "angle_as_laid_between_film_shortest_in_plane_bond_and_face_shortest_repeat_degrees": 29.1, "k_mesh": [5, 2, 1], "electron_barrier_with_HSE06_edges_eV": -0.03, "ceramic_HSE06_gap_on_its_mesh_eV": 3.82, "barrier_range_over_the_middle_atoms_eV": 0.06, "barrier_definition": "The bulk's HSE06 conduction edge, lined up on the electrostatic potential at the slab's middle atoms, less the slab's r²SCAN+rVV10 Fermi level. The range is the span of those atoms' line-ups. That span is between single sites of a thin, relaxed slab, and isn't the mean's error. In 173 test designs the innermost atoms alone moved the mean by at most about 0.25 eV.", "bulk_HSE06_and_r2SCAN_edges_seconds_on_16_CPUs": 10, "structure_relaxed_by_PET_MAD": {"cell_angstrom": [[-4.398, 2.869, 0.0], [-8.795, -14.343, 0.0], [0.0, 0.0, 29.662]], "elements": ["O", "O", "O", "O", "O", "O", "O", "Ge", "Ge", "Ge", "Ge", "Ge", "Ge", "Ge", "O", "O", "O", "O", "O", "O", "O", "O", "O", "O", "O", "O", "O", "O", "Ge", "Ge", "Ge", "Ge", "Ge", "Ge", "Ge", "O", "O", "O", "O", "O", "O", "O", "O", "O", "O", "O", "O", "O", "O", "Ge", "Ge", "Ge", "Ge", "Ge", "Ge", "Ge", "O", "O", "O", "O", "O", "O", "O", "O", "O", "O", "O", "O", "O", "O", "Ge", "Ge", "Ge", "Ge", "Ge", "Ge", "Ge", "O", "O", "O", "O", "O", "O", "O", "Au", "Au", "Au", "Au", "Au", "Au", "Au", "Au", "Au", "Au", "Au", "Au", "Au", "Au", "Au", "Au", "Au", "Au", "Au", "Au", "Au", "Au", "Au", "Au", "Au", "Au", "Au", "Au", "Au", "Au", "Au", "Au", "Au", "Au", "Au", "Au", "Au", "Au", "Au", "Au", "Au", "Au", "Au", "Au", "Au", "Au", "Au", "Au"], "positions_angstrom": [[-11.603, -11.484, 5.5], [-7.205, -11.484, 5.5], [-7.205, -5.747, 5.5], [-7.205, -8.616, 5.5], [-7.205, -2.878, 5.5], [-2.808, -0.01, 5.5], [-2.808, -2.878, 5.5], [-11.084, -10.049, 6.474], [-6.687, -10.049, 6.474], [-6.687, -4.312, 6.474], [-6.687, -7.181, 6.474], [-6.687, -1.443, 6.474], [-2.289, 1.425, 6.474], [-2.289, -1.443, 6.474], [-10.009, -11.475, 7.255], [-10.009, -8.606, 7.255], [-5.612, -5.738, 7.255], [-5.612, -8.606, 7.255], [-5.612, -2.869, 7.255], [-1.214, -0.0, 7.255], [-5.612, -0.0, 7.255], [-12.285, -10.042, 7.864], [-7.887, -10.042, 7.864], [-7.887, -4.304, 7.864], [-7.887, -7.173, 7.864], [-3.49, -4.304, 7.864], [-3.49, 1.433, 7.864], [-3.49, -1.436, 7.864], [-8.808, -11.476, 8.679], [-8.808, -8.607, 8.679], [-4.41, -5.738, 8.679], [-8.808, -5.738, 8.679], [-4.41, -2.87, 8.679], [-0.013, -0.001, 8.679], [-4.41, -0.001, 8.679], [-9.65, -10.04, 9.542], [-9.65, -7.172, 9.542], [-5.252, -4.303, 9.542], [-5.252, -7.172, 9.542], [-5.252, -1.434, 9.542], [-9.65, -12.909, 9.542], [-5.252, 1.434, 9.542], [-11.859, -11.474, 10.074], [-7.462, -11.475, 10.074], [-7.462, -5.738, 10.072], [-7.462, -8.607, 10.073], [-7.462, -2.869, 10.072], [-3.064, -0.0, 10.073], [-3.064, -2.869, 10.072], [-10.989, -10.04, 10.889], [-6.592, -10.041, 10.889], [-6.593, -4.304, 10.889], [-6.592, -7.172, 10.889], [-6.594, -1.434, 10.888], [-2.196, 1.434, 10.889], [-2.195, -1.435, 10.888], [-10.071, -11.473, 11.73], [-10.072, -8.606, 11.731], [-5.674, -5.738, 11.728], [-5.674, -8.607, 11.728], [-5.674, -2.868, 11.726], [-1.277, 0.002, 11.728], [-5.674, 0.002, 11.728], [-12.183, -10.039, 12.35], [-7.787, -10.039, 12.349], [-7.786, -4.302, 12.348], [-7.786, -7.171, 12.347], [-3.388, -4.301, 12.346], [-3.389, 1.436, 12.35], [-3.388, -1.433, 12.346], [-8.859, -11.475, 13.093], [-8.859, -8.606, 13.095], [-4.464, -5.739, 13.095], [-8.861, -5.74, 13.091], [-4.464, -2.869, 13.089], [-0.067, 0.002, 13.093], [-4.464, -0.0, 13.094], [-9.377, -10.042, 14.105], [-9.381, -7.174, 14.1], [-4.989, -4.304, 14.094], [-4.988, -7.176, 14.098], [-4.988, -1.434, 14.096], [-9.382, -12.906, 14.101], [-4.988, 1.438, 14.1], [-10.529, -2.518, 17.002], [-7.584, -2.766, 17.006], [-11.978, -4.915, 16.998], [-9.052, -5.15, 16.99], [-13.427, -7.324, 16.96], [-10.511, -7.55, 16.986], [-14.882, -9.728, 16.98], [-11.951, -9.961, 16.994], [-16.354, -12.11, 17.002], [-13.41, -12.362, 16.978], [-17.835, -14.488, 17.003], [-14.907, -14.731, 17.003], [-7.53, -4.451, 19.413], [-8.992, -1.823, 19.416], [-8.995, -6.839, 19.407], [-10.458, -4.212, 19.41], [-10.444, -9.239, 19.397], [-11.923, -6.607, 19.395], [-11.908, -11.635, 19.396], [-13.377, -8.995, 19.398], [-13.375, -14.02, 19.411], [-14.832, -11.394, 19.402], [-14.848, -16.408, 19.415], [-16.311, -13.78, 19.414], [-8.939, -3.501, 21.795], [-6.008, -3.74, 21.795], [-10.405, -5.892, 21.795], [-7.474, -6.131, 21.795], [-11.871, -8.282, 21.795], [-8.939, -8.521, 21.795], [-13.337, -10.673, 21.795], [-10.405, -10.912, 21.795], [-14.803, -13.063, 21.795], [-11.871, -13.302, 21.795], [-16.269, -15.454, 21.795], [-13.337, -15.693, 21.795], [-10.405, -2.545, 24.162], [-7.474, -2.784, 24.162], [-11.871, -4.936, 24.162], [-8.939, -5.174, 24.162], [-13.337, -7.326, 24.162], [-10.405, -7.565, 24.162], [-14.803, -9.716, 24.162], [-11.871, -9.956, 24.162], [-16.269, -12.107, 24.162], [-13.337, -12.346, 24.162], [-17.735, -14.498, 24.162], [-14.803, -14.737, 24.162]]}, "structure_relaxed_by_DFT": {"cell_angstrom": [[-4.398, 2.869, 0.0], [-8.795, -14.343, 0.0], [0.0, 0.0, 29.662]], "elements": ["O", "O", "O", "O", "O", "O", "O", "Ge", "Ge", "Ge", "Ge", "Ge", "Ge", "Ge", "O", "O", "O", "O", "O", "O", "O", "O", "O", "O", "O", "O", "O", "O", "Ge", "Ge", "Ge", "Ge", "Ge", "Ge", "Ge", "O", "O", "O", "O", "O", "O", "O", "O", "O", "O", "O", "O", "O", "O", "Ge", "Ge", "Ge", "Ge", "Ge", "Ge", "Ge", "O", "O", "O", "O", "O", "O", "O", "O", "O", "O", "O", "O", "O", "O", "Ge", "Ge", "Ge", "Ge", "Ge", "Ge", "Ge", "O", "O", "O", "O", "O", "O", "O", "Au", "Au", "Au", "Au", "Au", "Au", "Au", "Au", "Au", "Au", "Au", "Au", "Au", "Au", "Au", "Au", "Au", "Au", "Au", "Au", "Au", "Au", "Au", "Au", "Au", "Au", "Au", "Au", "Au", "Au", "Au", "Au", "Au", "Au", "Au", "Au", "Au", "Au", "Au", "Au", "Au", "Au", "Au", "Au", "Au", "Au", "Au", "Au"], "positions_angstrom": [[-11.603, -11.484, 5.5], [-7.205, -11.484, 5.5], [-7.205, -5.747, 5.5], [-7.205, -8.616, 5.5], [-7.205, -2.878, 5.5], [-2.808, -0.01, 5.5], [-2.808, -2.878, 5.5], [-11.084, -10.049, 6.474], [-6.687, -10.049, 6.474], [-6.687, -4.312, 6.474], [-6.687, -7.181, 6.474], [-6.687, -1.443, 6.474], [-2.289, 1.425, 6.474], [-2.289, -1.443, 6.474], [-10.009, -11.475, 7.255], [-10.009, -8.606, 7.255], [-5.612, -5.738, 7.255], [-5.612, -8.606, 7.255], [-5.612, -2.869, 7.255], [-1.214, -0.0, 7.255], [-5.612, -0.0, 7.255], [-12.285, -10.042, 7.864], [-7.887, -10.042, 7.864], [-7.887, -4.304, 7.864], [-7.887, -7.173, 7.864], [-3.49, -4.304, 7.864], [-3.49, 1.433, 7.864], [-3.49, -1.436, 7.864], [-8.808, -11.476, 8.679], [-8.808, -8.607, 8.679], [-4.41, -5.738, 8.679], [-8.808, -5.738, 8.679], [-4.41, -2.87, 8.679], [-0.013, -0.001, 8.679], [-4.41, -0.001, 8.679], [-9.65, -10.04, 9.542], [-9.65, -7.172, 9.542], [-5.252, -4.303, 9.542], [-5.252, -7.172, 9.542], [-5.252, -1.434, 9.542], [-9.65, -12.909, 9.542], [-5.252, 1.434, 9.542], [-11.861, -11.474, 10.056], [-7.464, -11.475, 10.056], [-7.464, -5.738, 10.056], [-7.464, -8.606, 10.056], [-7.464, -2.869, 10.056], [-3.066, -0.0, 10.055], [-3.066, -2.869, 10.056], [-11.0, -10.04, 10.899], [-6.604, -10.04, 10.899], [-6.604, -4.303, 10.901], [-6.603, -7.171, 10.9], [-6.605, -1.434, 10.902], [-2.208, 1.434, 10.899], [-2.207, -1.435, 10.901], [-10.079, -11.473, 11.715], [-10.08, -8.607, 11.717], [-5.682, -5.738, 11.717], [-5.683, -8.607, 11.714], [-5.682, -2.868, 11.713], [-1.284, 0.002, 11.715], [-5.681, 0.003, 11.716], [-12.2, -10.04, 12.341], [-7.806, -10.041, 12.339], [-7.805, -4.304, 12.34], [-7.804, -7.172, 12.341], [-3.407, -4.302, 12.341], [-3.407, 1.436, 12.338], [-3.405, -1.433, 12.341], [-8.873, -11.474, 13.099], [-8.874, -8.603, 13.103], [-4.477, -5.736, 13.107], [-8.876, -5.738, 13.1], [-4.481, -2.865, 13.102], [-0.08, 0.006, 13.098], [-4.476, 0.003, 13.104], [-9.422, -10.04, 14.084], [-9.437, -7.172, 14.074], [-5.04, -4.299, 14.073], [-5.035, -7.177, 14.076], [-5.039, -1.429, 14.072], [-9.434, -12.902, 14.074], [-5.025, 1.445, 14.081], [-10.595, -2.507, 16.723], [-7.613, -2.766, 16.72], [-12.027, -4.908, 16.716], [-9.104, -5.131, 16.737], [-13.498, -7.301, 16.721], [-10.59, -7.524, 16.705], [-14.97, -9.707, 16.704], [-12.016, -9.943, 16.716], [-16.399, -12.113, 16.717], [-13.473, -12.348, 16.729], [-17.873, -14.489, 16.748], [-14.968, -14.726, 16.722], [-7.541, -4.449, 19.092], [-9.0, -1.831, 19.086], [-9.012, -6.837, 19.076], [-10.478, -4.208, 19.086], [-10.469, -9.225, 19.075], [-11.942, -6.6, 19.077], [-11.927, -11.625, 19.078], [-13.402, -8.99, 19.072], [-13.387, -14.023, 19.082], [-14.85, -11.386, 19.077], [-14.856, -16.408, 19.089], [-16.319, -13.779, 19.092], [-8.905, -3.512, 21.41], [-5.973, -3.751, 21.41], [-10.371, -5.902, 21.41], [-7.439, -6.141, 21.41], [-11.837, -8.293, 21.41], [-8.905, -8.532, 21.41], [-13.303, -10.683, 21.41], [-10.371, -10.922, 21.41], [-14.769, -13.074, 21.41], [-11.837, -13.313, 21.41], [-16.234, -15.464, 21.41], [-13.303, -15.704, 21.41], [-10.371, -2.556, 23.777], [-7.439, -2.795, 23.777], [-11.837, -4.946, 23.777], [-8.905, -5.185, 23.777], [-13.303, -7.337, 23.777], [-10.371, -7.576, 23.777], [-14.769, -9.727, 23.777], [-11.837, -9.966, 23.777], [-16.234, -12.118, 23.777], [-13.303, -12.357, 23.777], [-17.7, -14.508, 23.777], [-14.769, -14.747, 23.777]]}, "notes_on_the_results": {"known_limit": "The size of a negative barrier is unsure. Such a value says only that this method finds no barrier, with r²SCAN+rVV10's Fermi level above even HSE06's bulk conduction edge. Electrons can then enter the ceramic and bend its bands over 1 to 3 nm, so the value depends on the depth at which it's read, which here is the middle of a thin slab. On TiO₂ and titanates, and less so on NaTaO₃ and WO₃, a negative value may come more from the line-up than from bending, as it depends on which atoms place the edge. Which atoms place the edge correctly wasn't established."}, "run_times": ["search of a film's placings with PET-MAD (132 atoms): 68 s on 16 vCPUs (AMD EPYC).", "r²SCAN+rVV10 relaxation of a slab, 5 runs (48 to 132 atoms): 46 to 524 s each on 16 vCPUs (AMD EPYC).", "r²SCAN+rVV10 levels of a slab (132 atoms): 114 s on 16 vCPUs (AMD EPYC)."]}